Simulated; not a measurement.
{"formula": "Nd5Tl3", "space_group": "I4/mcm", "property": "magnetic ground state among collinear orders", "method": {"name": "r²SCAN", "program": "our DFT code", "known_error": "On metals with no moment on V to Ni or in an f shell in our tests, it told rightly whether a magnet has a net moment or is an antiferromagnet in 4 of 7, gave moments to 7 of 18 that have no magnetic order, and made weak magnets' moments several times too large. Its competing phases and elements may have used one too. Put on one zero, their energies agreed within 0.13 meV per atom in nine of ten, but about one magnetic run in fifty ended in another state."}, "notes": ["The moments are spins alone, and a site's is that within a sphere whose radius is about 0.4 of its atom's shortest bond.", "A label such as Nd1 counts that element's sites, in the structure's order.", "The values with spin–orbit coupling rest on a further run, with no atom moved and the spins started along c. All the others leave it out. That run, and the one without it on the same k-points, are VASP's in r²SCAN, since our DFT code can't add it with our PAW files that hold 4f electrons in the core. VASP's hold them there too.", "The polarisation is averaged over about 0.1 eV.", "Nd is calculated as trivalent, with its 4f electrons held in the core, so their moment and levels are left out. Its PAW file is pslibrary's, regenerated with an added f projector that was set by agreement with VASP.", "The ground state's values with spin–orbit coupling are our DFT code's without it, plus the changes that VASP finds in r²SCAN, since our DFT code can't add it with our PAW files that hold 4f electrons in the core."], "caution": "Some of these results are doubtful; see the notes after them.", "values": {"magnetic_order_without_4f_moments": "ferromagnetic", "kind_of_order_is_decided_in_this_method": false, "net_moment_without_4f_moments_μB_per_formula_unit": 0.51, "magnetisation_without_4f_moments_T": 0.024, "site_moments_without_4f_moments_μB": {"Nd1": -0.07, "Nd2": 0.07, "Tl2": -0.04}, "spin_polarisation_at_fermi_level_percent_without_4f_moments": 22, "with_spin_orbit": {"net_spin_moment_without_4f_moments_μB_per_formula_unit": 0.75}, "without_it_on_the_same_k_points": {"net_spin_moment_without_4f_moments_μB_per_formula_unit": 0.75}, "list_of_orders": [{"order": "parallel spins", "energy_meV_per_magnetic_atom": 0}, {"order": "no moments", "energy_meV_per_magnetic_atom": 4.1}]}, "structure": {"cell": {"a": 12.576, "c": 6.301}, "sites": [["Nd", "4b", 0, 0.5, 0.25], ["Nd", "16k", 0.0861, 0.2171, 0], ["Tl", "4a", 0, 0, 0.25], ["Tl", "8h", 0.1599, 0.6599, 0]], "relaxed_in": "r²SCAN", "starting_structure": "a calculated one from the Materials Project"}, "ground_state": {"method": "r²SCAN", "program": "our DFT code", "energy_above_hull_meV_per_atom": 0}, "notes_on_the_results": {"notes": ["By their coarse meshes of k-points, the list's energies can be several meV off.", "Its only moments lie outside the 4f shells of Nd. The real crystal's order would be set by the 4f moments, which are left out.", "Learned potentials relaxed some other structures of this formula and put them higher, and DFT didn't calculate them, so one may still be lower.", "The magnetic order is undecided, since the lowest states are too close to rank with confidence. One of them has no moments, and the values are for another. DFT often gives a metal weak moments, outside its 4f shells, that the real one lacks, so this one's may not be real. In the real crystal, ordered 4f spins can induce such weak moments, and set their order.", "No state is clearly lower than this one, of those found from six collinear starts. The list's distances and energies, per Nd, are from rougher runs with fewer k-points, on the structure relaxed from parallel spins. With the two compared states relaxed and with the full k-points, the best other state lies 3.8 meV per Nd higher. One rougher run, whose opposed spins are slight within the atomic spheres, ended 2.6 meV per Nd above parallel spins, and isn't counted among the other states.", "Its states at the Fermi level have no value with spin–orbit coupling, since the ground state and the further runs with it and without it don't all have the same net moment, which may or may not be the coupling's doing."]}}